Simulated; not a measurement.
{"formula": "Ta2PtSe6", "space_group": "C2/m", "property": "magnetic ground state among collinear orders", "method": {"name": "r²SCAN+rVV10", "program": "dft", "known_error": "On metals with no moment on V to Ni or in an f shell in our tests, it told rightly whether a magnet has a net moment or is an antiferromagnet in 4 of 7, gave moments to 7 of 18 that have no magnetic order, and made weak magnets' moments several times too large. Its competing phases and elements may have used any of our builds. Put on one zero, their energies agreed within 0.13 meV per atom in nine of ten, but about one magnetic run in fifty ended in another state."}, "notes": ["The moments are spins alone, and a site's is that within a sphere whose radius is about 0.4 of its atom's shortest bond.", "The values with spin–orbit coupling rest on a further run, with no atom moved and the spins started along c. All the others leave it out."], "caution": "Some of these results are doubtful; see the notes after them.", "values": {"magnetic_order": "antiferromagnetic", "kind_of_order_is_decided_in_this_method": true, "net_moment_μB_per_formula_unit": 0.0, "site_moments_μB": {"Ta": [0.17, -0.17]}, "with_spin_orbit": {"sizes_of_spin_moments_μB": {"Ta": 0.17}}, "without_it_on_the_same_k_points": {"sizes_of_spin_moments_μB": {"Ta": 0.17}}, "list_of_orders": [{"order": "the ground state's order (spins opposed in half of the Ta–Ta pairs at 3.19 Å)", "energy_meV_per_magnetic_atom": -5.0}, {"order": "no moments", "energy_meV_per_magnetic_atom": 0}]}, "structure": {"cell": {"a": 13.836, "b": 3.563, "c": 8.514, "beta": 106.16}, "sites": [["Pt", "2a", 0, 0, 0], ["Ta", "4i", 0.3238, 0, 0.6402], ["Se", "4i", 0.1308, 0, 0.5491], ["Se", "4i", 0.1863, 0, 0.1403], ["Se", "4i", 0.4826, 0, 0.1968]], "relaxed_in": "r²SCAN+rVV10", "starting_structure": "a calculated one from the Alexandria database"}, "ground_state": {"method": "r²SCAN+rVV10", "program": "dft", "energy_above_hull_meV_per_atom": 66}, "notes_on_the_results": {"notes": ["By their coarse meshes of k-points, the list's energies can be several meV off.", "The crystal lies 66 meV per atom above another structure of this formula, one built by analogy with a form of Ta₂PdSe₆, in space group C2/m too but with its atoms arranged differently.", "Spins are opposed in half of the Ta–Ta pairs at 3.21 Å and in all at 3.56 Å. The spins form (1 1 −1) layers 1.2 to 2.1 Å apart, two up and two down. Only some starts reach its moments, and DFT often gives such a metal moments that the real one lacks, so this one's may not be real.", "This is the lowest state found from 14 collinear starts. The list's distances and energies, per Ta, are from rougher runs with fewer k-points, on the structure relaxed from parallel spins. With the two compared states relaxed and with the full k-points, this state lies 4.8 meV per Ta below the state without moments.", "In its magnetic order, a distortion strains the crystal by up to 0.3% and shifts atoms by up to 0.03 Å, which is averaged out in the structure that is given."]}}